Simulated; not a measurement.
{"formula": "Rb2AuBi", "space_group": "Cmcm", "property": "spin–orbit splittings at the band edges", "method": {"name": "r²SCAN with spin–orbit coupling", "program": "dft", "known_error": "In our tests on 11 semiconductors with no atom heavier than tellurium, r²SCAN's split-off energies were typically 5% under the measured ones (in Carrier and Wei, arXiv:cond-mat/0403409), while its gaps are usually too narrow, and its spin splittings have had only one test against measurement (Sakano et al., arXiv:1205.3005)."}, "notes": ["The bands, and so the gap, were made self-consistent with spin–orbit coupling, with no atom moved.", "The crystal has an inversion, which with time reversal keeps every level twofold, so no band's spins are split.", "Coordinates of k are in the reciprocal axes of the conventional cell."], "caution": "The crystal's structure or ground state is in some doubt; see the notes after the results.", "values": {"r²SCAN_gap_without_the_coupling_eV": 1.3, "r²SCAN_gap_with_the_coupling_eV": 1.24, "valence_top_at": "near k = (0, 0.42, 0.4)", "conduction_bottom_at": "Γ", "valence_spin_splitting_meV": 0, "valence_spin_splitting_coefficient_α_eV_Å": 0, "conduction_spin_splitting_meV": 0, "conduction_spin_splitting_coefficient_α_eV_Å": 0}, "structure": {"cell": {"a": 11.088, "b": 7.94, "c": 6.935}, "sites": [["Rb", "8g", 0.1674, 0.3164, 0.25], ["Au", "4a", 0, 0, 0], ["Bi", "4c", 0, 0.7327, 0.25]], "relaxed_in": "r²SCAN+rVV10", "starting_structure": "a calculated one, made by putting other elements into a structure from the Materials Project or the Crystallography Open Database and relaxing it with the learned potential PET-OMat"}, "ground_state": {"method": "r²SCAN+rVV10", "program": "dft", "energy_above_hull_meV_per_atom": 0, "magnetic_order": "none"}, "notes_on_the_results": {"notes": ["Without the coupling, neither edge is a threefold level that lies clear of the other bands, so no split-off energy is given.", "The remaining notes are on the crystal's structure and ground state.", "Spin–orbit coupling narrows the gap in r²SCAN+rVV10 little, if at all. In our tests on such compounds of Pb, Bi or Po, that gap was typically 20 to 30% narrower than HSE06's, which may itself be too wide."]}, "run_times": {"this_property": ["r²SCAN single point, 2 runs (8 atoms): 7 s (36 k-points) and 12 s (144 k-points) on 4 vCPUs.", "r²SCAN single point with band energies, 2 runs (8 atoms, 36 k-points): 7 s (bands at 8 k-points) and 17 s (bands at 55 k-points) on 4 vCPUs (Intel Xeon).", "r²SCAN+SOC single point with band energies (8 atoms, 36 k-points, with a search for the band edges over many further k-points): 12 s on 16 vCPUs (AMD EPYC).", "Together these used 6.1 vCPU-minutes."]}}